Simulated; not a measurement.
{"formula": "CuGeIrS4", "space_group": "Imma", "property": "spin–orbit splittings at the band edges", "method": {"name": "r²SCAN with spin–orbit coupling", "program": "dft", "known_error": "In our tests on 11 semiconductors with no atom heavier than tellurium, r²SCAN's split-off energies were typically 5% under the measured ones (in Carrier and Wei, arXiv:cond-mat/0403409), while its gaps are usually too narrow, and its spin splittings have had only one test against measurement (Sakano et al., arXiv:1205.3005)."}, "notes": ["The bands, and so the gap, were made self-consistent with spin–orbit coupling, with no atom moved.", "The crystal has an inversion, which with time reversal keeps every level twofold, so no band's spins are split.", "Coordinates of k are in the reciprocal axes of the conventional cell.", "The remaining notes are on the crystal's structure and ground state.", "r²SCAN puts Cu's and Ag's filled d levels too high, so such a compound's gap is typically 0.6 to 1.1 eV too narrow, and can close."], "values": {"r²SCAN_gap_without_the_coupling_eV": 0.76, "r²SCAN_gap_with_the_coupling_eV": 0.78, "valence_top_at": "near k = (0, 0, 0.29)", "conduction_bottom_at": "Γ", "valence_spin_splitting_meV": 0, "valence_spin_splitting_coefficient_α_eV_Å": 0, "conduction_spin_splitting_meV": 0, "conduction_spin_splitting_coefficient_α_eV_Å": 0}, "structure": {"cell": {"a": 6.984, "b": 7.114, "c": 9.802}, "sites": [["Cu", "4e", 0, 0.25, 0.6214], ["Ge", "4c", 0.25, 0.25, 0.25], ["Ir", "4a", 0, 0, 0], ["S", "8h", 0, 0.0109, 0.2407], ["S", "8i", 0.2246, 0.25, 0.0076]], "relaxed_in": "r²SCAN", "starting_structure": "a guess, made by putting other elements into another crystal's structure, and relaxing or resizing it with learned potentials"}, "ground_state": {"method": "r²SCAN", "program": "dft", "energy_above_hull_meV_per_atom": 0, "magnetic_order": "none"}, "notes_on_the_results": {"notes": ["Without the coupling, neither edge is a threefold level that lies clear of the other bands, so no split-off energy is given."]}, "run_times": {"this_property": ["r²SCAN+SOC single point with band energies (14 atoms, 4×4×4 k-mesh, with a search for the band edges over many further k-points): 15 s on 16 vCPUs (AMD EPYC)."]}}